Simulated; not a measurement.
{"material": "amorphous Ta₅₀Bi₃₀Al₁₂Nb₈ oxide", "nominal_atomic_percent": {"Al": 3.9, "Bi": 9.74, "Nb": 2.6, "O": 67.53, "Ta": 16.23}, "how_its_cells_were_made": "The learned potential PET-MAD-S 1.6 cooled 6 melts of about 98 atoms (starting temperature 4000 to 4500 K) at 88 to 99 K/ps, with its pressure corrected to DFT's, to 45% of their starting temperature, and then to 300 K in a few ps. VASP, in r²SCAN+rVV10 without spin, then relaxed each glass's atoms and volume at 0 K. Springs kept the hot anions from pairing. So fast a quench leaves more disorder than a real glass has, and the composition may really crystallise or unmix.", "cells": 6, "density": {"method": "The volume that VASP's r²SCAN+rVV10 gave after the learned potential's quench.", "known_error": "It was 4% from the measured density (root mean square) in 45 oxide glasses and dense films.", "g_per_cm3": 7.31}, "thermal_conductivity": {"method": "Calculated by the harmonic theory of Allen and Feldman, in r²SCAN+rVV10 without spin, by our plane-wave PAW DFT code. That relaxed each cell's atoms again at its volume, to 0.003 eV/Å, and found its force constants by perturbation theory, at 500 eV and Γ. They were interpolated to 4×4×4 wavevectors, with the long-ranged forces of the Born charges. A mode's diffusivity sums its couplings to the others by the heat flux, and we gave that sum's delta function a Gaussian's standard deviation of 1 to 1.1 meV, which is four spacings of the lower half of the modes. The modes have Bose–Einstein statistics, and the structure is frozen at every temperature. Anharmonicity, the long free paths of sound waves, any electrons' heat and a film's interfaces are left out.", "known_error": "It usually reads low, and it failed its check on films. For about 55 bulk oxide glasses at room temperature, it gave a median 0.8 of the measured value, and 0.65 to 1.1 for eight in ten. About a quarter of those were measured as diffusivities, which we multiplied by our own heat capacities. For 19 oxide and nitride films the median was 0.8 too, but that range was 0.5 to 1.6, and it predicted the changes between one laboratory's films no better than assuming none. In–Zn and In–Ga–Zn oxides read 0.45 to 0.75, and no oxide of Hf or Zr could be checked. Other temperatures are nearly unchecked, and the cold values can be much lower still, as Si₃N₄'s was at 100 K.", "numerical_tests": "In tests on three to fourteen oxide cells each, other k-points, a higher cutoff or HSE06 moved the value at 300 K by under 2%. Twice the atoms moved Al₂O₃'s by 2%, and SiO₂'s by −1 ± 8%. VASP's force constants, with our own sum, agreed within 3% in two cells.", "cautions": ["Some of these results are doubtful; see the notes after them."], "at_300_k_w_per_m_k": 0.606, "its_standard_error_over_the_cells": 0.02, "by_cell_at_300_k_w_per_m_k": {"1": 0.59, "2": 0.538, "3": 0.637, "4": 0.551, "5": 0.694, "6": 0.626}, "thermal_diffusivity_at_300_k_mm2_per_s": 0.282, "by_temperature_w_per_m_k": {"100 K": 0.312, "150 K": 0.421, "200 K": 0.502, "250 K": 0.562, "300 K": 0.606, "400 K": 0.663, "500 K": 0.696, "600 K": 0.716}, "notes_on_the_results": {"cautions": ["In cells 1 and 2, some interpolated modes away from Γ are imaginary, and are left out."]}}, "minimum_thermal_conductivity": {"method": "Cahill and Pohl's formula, for comparison, with the speeds of sound from Voigt's averages of VASP's r²SCAN+rVV10 elastic constants. For those a learned potential proposed how the ions follow a strain.", "known_error": "For about 75 oxides and nitrides, the value at 300 K was a median 1.0 times the measured one, and 0.7 to 1.6 for eight in ten. Such cells' Young's moduli average about a fifth under the measured ones, so the speeds are probably a tenth low.", "longitudinal_and_transverse_speeds_km_per_s": [3.66, 1.95], "at_300_k_w_per_m_k": 0.67, "at_high_temperature_w_per_m_k": 0.71}, "thermodynamics": {"method": "Our harmonic sums over the same r²SCAN+rVV10 modes of our DFT code, at constant volume.", "known_error": "They weren't checked against measurements. They leave out anharmonicity, expansion, the glass transition and the configurational entropy.", "heat_capacity_j_per_g_k": {"100 K": 0.135, "150 K": 0.192, "200 K": 0.236, "250 K": 0.269, "300 K": 0.294, "400 K": 0.326, "500 K": 0.345, "600 K": 0.357}, "vibrational_entropy_at_300_k_j_per_k_and_mole_of_atoms": 22.1, "zero_point_energy_mev_per_atom": 67.8}, "vibrations": {"method": "Our sums over the same harmonic r²SCAN+rVV10 modes and Allen–Feldman diffusivities of our DFT code, with the cells pooled. A participation ratio is 1 where all atoms share a mode's energy equally.", "known_error": "They weren't checked against measurements. In four cells of various glasses, VASP's wavenumbers agreed within about 5 cm⁻¹ (root mean square). So small a cell describes the lowest band poorly, and overstates a localised mode's participation ratio.", "columns": ["per cent of the modes", "their mean diffusivity in mm²/s", "per cent of the conductivity at 300 K", "their mean participation ratio at Γ", "per cent of the infrared intensity at Γ, by the Born charges of every cell"], "by_wavenumber_per_cm": {"0 to 100": [14.5, 0.387, 26.2, 0.21, 1.8], "100 to 200": [17.2, 0.264, 20.5, 0.34, 6.1], "200 to 300": [15.6, 0.277, 18.1, 0.37, 14.1], "300 to 400": [13.5, 0.28, 14.2, 0.34, 14.3], "400 to 500": [11.1, 0.217, 7.9, 0.25, 12.8], "500 to 600": [8.4, 0.203, 4.6, 0.19, 18.5], "600 to 700": [7.4, 0.275, 4.5, 0.2, 17.4], "700 to 800": [5.0, 0.278, 2.5, 0.18, 9.3], "800 to 900": [4.9, 0.207, 1.4, 0.16, 4.2], "900 to 1000": [2.2, 0.083, 0.2, 0.08, 1.5], "1000 to 1100": [0.1, 0.007, 0.0, 0.04, 0.1]}}, "dielectric_response": {"method": "Perturbation theory in r²SCAN+rVV10 by our DFT code, on a shifted 2×2×2 mesh, with the ions' part from the harmonic modes at Γ. One soft mode can dominate that part in a cell, so these are medians over every cell.", "known_error": "These weren't themselves checked against measurements. In 356 oxide cells both constants were a median 2% above those of a method in VASP, whose static constant erred by about 25% against measured oxides. That one was 1.6 to 1.8 times too high for five of nine films with much La or Zr, and only 0.4 to 0.6 of the four highest measured constants, those of Nb₂O₅, SrTa₂O₆, LaLuO₃ and a bismuth borate.", "electronic_dielectric_constant": 4.38, "static_dielectric_constant": 24.1, "mean_born_charges_e": {"Al": 3.11, "Bi": 4.27, "Nb": 5.75, "O": -2.46, "Ta": 6.0}}, "run_times": ["r²SCAN+rVV10 relaxation, perturbation theory with a field and Allen–Feldman sums in our DFT code, 6 runs (98 to 99 atoms): 578 to 760 s each on 16 vCPUs (AMD EPYC)."]}